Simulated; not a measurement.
{"film": "amorphous InGaZnO₄", "defect": "an oxygen vacancy", "series": "Oxygen vacancies in amorphous InGaZnO₄, from site to site", "method": "Plane-wave PAW DFT in our DFT code, at the one k-point (¼, ¼, ¼) and at the film's own fixed lattice. r²SCAN found the structures, with the middle of a smooth cutoff at 330 eV in the searches and then at 540 eV. HSE06, DD-PBE0 and HISS are single points at those structures, at 510 eV. DD-PBE0 has 1/ε∞ = 0.276 of exact exchange, by the film's calculated ε∞, and HISS is a double range-separated hybrid. An even number of electrons was relaxed without spin, and then tested for a lower magnetic state in r²SCAN, but in the hybrids only at saddles with a narrow gap. \"HSE06, relaxed\" is no single point, but has each structure converged again in HSE06. At each charge DFT relaxed starting structures about the site, and for a full shell that stayed there a learned potential proposed more. The lowest form at the site was taken, which needn't be the lowest in the cell. Where hops were searched, it then settled, step by step, into any lower minimum that it reaches with its electrons kept, either over less than 0.2 eV or, if that minimum is no hop away, by a way no higher than its lowest hop. Values are for the settled form unless they say otherwise. A vacancy lies at that O site of the perfect film which is left over when all O are matched to those by the least movement, so it can move while trapped electrons stay on some of the same metals. An ionised one often settles at another site, and its main level then includes that move. Annealing, which wasn't done, would let an ionised one find lower sites and the glass close up further about it, and so raise its levels. A formation energy has the Fermi level at the conduction edge, counts O from ½O₂ and H from ½H₂ at rest, and has Kumagai and Oba's correction for a charge's images. A level (q/q′) is the Fermi level at which those charges tie. Levels are counted from the same method's conduction edge in the perfect cell, with its atoms at rest, so a negative one is in the gap and a positive one in the band. That edge is at Γ, from a 2×2×2 mesh. Electrons that spread over more than a quarter of the atoms are the band's, and give no value. Atoms' shares and charges, lengths and harmonic wavenumbers are r²SCAN's. A free energy adds the ideal gas and three modes for each atom that comes or goes, and no other change in the film's vibrations or edges. To see whether the glass itself had relaxed, each full shell's form was undone, with any missing O put back in the best of up to 25 holes. A form one hop away wasn't, and may include such a gain. It's the end of one of the lowest few hops, and others may end lower. In, Ga and Zn count as bonded to O within 2.65, 2.35 and 2.5 Å, and to H within 2.45, 2.2 and 2.25. A bond to O is broken or made if it passes that by 0.15 Å on both sides. Coordinates are in Å from the O, the vacant site, the H or the middle of two H.", "film's_making": "The film is modelled by 8 cubic, periodic and stoichiometric cells of 168 atoms, with no surface and no hydrogen of their own. A learned potential cooled each from a melt, at 10 K/ps from 1,900 to 700 K, at no pressure. r²SCAN relaxed the cells to zero pressure, though a cube keeps a shear stress of about 1 GPa, and aged them: it put a vacancy (neutral, and +2) or a proton at each O, or a hydride beside each metal atom, relaxed, undid that and relaxed again, and kept any form that was over 0.04 eV lower with no O–O or metal–metal bond. A wider search can still find lower ones. A sputtered or ALD film isn't made so, and its structure may differ.", "known_errors": "At 34 sites r²SCAN's search was repeated with twice the effort and another seed. Of their 60 forms, 49 kept their energy within 0.05 eV. Seven came out lower, by up to 0.4 eV (about 30% of r²SCAN's gap), and four higher, by up to 0.75. Forms in five compositions were relaxed again in cells eight times as large, in r²SCAN at the lower cutoff and with no new search. Some bare vacancies then gave their electrons to the band, and fell by 0.4 to 1.5 eV (30% of r²SCAN's gap or more), so the small cell can hold forms that a film wouldn't. They were all three neutral ones whose filled level lay within 0.3 eV of the conduction edge, three of 13 from there to 0.7, and seven of nine at +1 within 0.6, but none of 13 deeper forms. With electrons kept at the defect, 39 levels moved by 0.05 eV (root mean square; 4% of that gap), and 81 formation energies by 0.06, but 20 others, in which more than five atoms move over 0.5 Å, by 0.18 (15%). At the same structures, 16 r²SCAN levels differed in VASP by 0.04 eV, and 40 formation energies by 0.07 (root mean squares; 3 and 5% of the gap). From each method's conduction edge, 29 levels lay on average 0.57 eV higher in r²SCAN than in the RPA with G₀W₀'s edge, and 0.40 higher in HSE06 (19 and 14% of G₀W₀'s gap). DD-PBE0's and HISS's differed from the RPA's by 2 and 5% of it (root mean squares), though their gaps are 17% wider. Where the ionised vacancy barely stays at its site, how far it settles depends on the search. ", "lab_check": "We found no measured thermodynamic level or formation energy of this defect in an amorphous film, so those and their trends with composition are unchecked. In crystalline ZnO, each method makes the vacancy deep, with no stable +1 charge, as is observed. Its filled level's depth there was 32% (1.0 eV) less than its absorption peak's energy in HSE06, which misses our bar of 0.8 eV, and 9 to 11% less in DD-PBE0 and HISS. With no bar set, 53 neutral vacancies' filled levels in amorphous InGaZnO₄ were compared with the mean optical depths of states in two sorts of transistor, which were put down to vacancies only by comparison with DFT. On average HSE06's were 17 and 31% too shallow, DD-PBE0's 36 and 13% too deep, and HISS's within 15%. HSE06's gap of amorphous InGaZnO₄ is 21% under measured ones, and DD-PBE0's and HISS's are 8 to 9% over.", "cell": {"atoms": "In24 Ga24 Zn24 O96", "side_Å": 12.75, "film's_density_g/cm³": 5.84}, "site": "cell 6, site 161 (InGa3), an O that was chosen at random, apart from its cell's others", "that_O_in_the_perfect_film": {"its_metals_(and_how_many_O_each_has)": "Ga at 1.89 Å (4 O), Ga at 1.97 Å (5 O), Ga at 2.22 Å (6 O), In at 2.36 Å (6 O)", "Bader_charge_e": -1.31, "electron's_potential_energy_over_the_mean_at_O_eV": -0.39, "atoms_within_3.5_Å_xyz": "O 0.00 0.00 0.00; Ga -1.61 1.00 0.02; Ga -0.04 -1.52 1.25; Ga 0.65 -1.33 -1.66; In 2.14 0.96 0.25; O 2.32 -0.85 -0.84; O 0.23 -2.70 -0.33; O -2.89 -0.32 -0.38; O -1.82 1.62 1.72; O -0.34 -0.43 2.95; O -1.16 -1.14 -2.63; O 1.06 2.26 2.00; O 1.63 2.63 -0.95; O -1.73 -2.28 1.54; O 1.21 0.06 -3.12; O -2.25 2.32 -1.11"}, "cell's_gap_eV": {"r²SCAN": 1.39, "HSE06": 2.47, "DD-PBE0": 3.43, "HISS": 3.43, "HSE06, relaxed": 2.52}, "calculated_static_permittivity_in_the_correction": 13.1, "charges": [{"charge": "+2", "starting_structures": "31, of which 8 went to another place or bonding", "has_settled_at_another_O_site": {"its_metals_(and_how_many_O_each_has)": "Ga at 1.92 Å (6 O), In at 2.10 Å (6 O), In at 2.12 Å (6 O)", "Bader_charge_e": -1.3, "electron's_potential_energy_over_the_mean_at_O_eV": 0.6}, "from_the_chosen_site_Å": 2.61, "film's_change": {"furthest_move": "O by 2.52 Å", "move_over_0.5_Å": "2 O and 1 Zn", "bonds_broken": "1 In–O and 2 Ga–O", "bonds_made": "2 Ga–O and 1 Zn–O"}, "atoms_within_3.5_Å_xyz": "Ga -2.02 -0.62 -1.09; In 1.99 -1.41 -0.32; O -1.11 0.76 -2.07; In -0.32 2.12 1.28; O -2.15 0.97 0.87; O -2.10 -1.65 0.44; O 1.45 -0.88 -2.19; O 1.77 -1.42 1.82; Ga 0.67 0.59 -2.83; O 0.50 -2.98 -0.18; Zn -0.05 -2.57 1.66; O 1.17 2.10 -1.96; O 0.42 0.90 2.96; Ga -2.34 -0.59 2.07; O -1.43 -2.07 -2.19; O 1.79 2.61 1.13", "formation_energy_eV": {"r²SCAN": 3.38, "HSE06": 3.53, "DD-PBE0": 4.37, "HISS": 4.51, "HSE06, relaxed": 3.53}, "of_which_the_images'_correction_in_r²SCAN_eV": 0.43, "a_lower_form_one_hop_away": {"hop": "the vacancy moves", "barrier_in_r²SCAN_eV": 0.56, "formation_energy_eV": {"r²SCAN": 3.05, "HSE06": 3.21, "DD-PBE0": 4.06, "HISS": 4.26}}, "formation_energy_at_the_chosen_site,_before_it_settles_eV": {"r²SCAN": 3.74, "HSE06": 3.91, "DD-PBE0": 4.7, "HISS": 4.66, "HSE06, relaxed": 3.93}}, {"charge": "+1", "starting_structures": "2, of which 1 gave electrons to the conduction band", "trapped_electrons": {"of_the_highest_filled_level": "Ga with 3 O has 35% (and gains 0.51 e)"}, "film's_change": {"furthest_move": "O by 0.47 Å"}, "trapped_electrons'_Kohn–Sham_level_eV": {"r²SCAN": -0.39, "HSE06": -0.82, "DD-PBE0": -1.64, "HISS": -1.32, "HSE06, relaxed": -0.9}, "formation_energy_eV": {"r²SCAN": 4.41, "HSE06": 4.44, "DD-PBE0": 4.88, "HISS": 5.06, "HSE06, relaxed": 4.46}, "of_which_the_images'_correction_in_r²SCAN_eV": 0.11}, {"charge": "0", "starting_structures": "32, of which 6 gave electrons to the conduction band", "trapped_electrons": {"of_the_highest_filled_level": "Ga with 3 O has 30% (and gains 0.83 e), In with 5 O has 5% (and gains 0.13 e)", "closest_of_those_metals": "Ga–In at 3.53 Å, against 3.75 in the perfect film"}, "film's_change": {"furthest_move": "O by 0.38 Å"}, "atoms_within_3.5_Å_xyz": "Ga -1.40 1.07 -0.06; Ga -0.11 -1.78 1.44; Ga 0.63 -1.36 -1.76; In 2.11 1.04 0.28; O 2.15 -0.79 -0.76; O 0.00 -2.42 -0.30; O -2.76 -0.33 -0.35; O -1.76 1.60 1.71; O -0.32 -0.50 2.88; O -1.16 -1.14 -2.68; O 1.10 2.25 1.98; O 1.64 2.68 -0.97; O 1.22 0.02 -3.16; O -1.82 -2.44 1.68", "trapped_electrons'_Kohn–Sham_level_eV": {"r²SCAN": -0.14, "HSE06": -0.49, "DD-PBE0": -1.24, "HISS": -0.77, "HSE06, relaxed": -0.67}, "formation_energy_eV": {"r²SCAN": 4.62, "HSE06": 4.47, "DD-PBE0": 4.56, "HISS": 4.94, "HSE06, relaxed": 4.45}, "a_lower_form_one_hop_away": {"hop": "the vacancy moves", "barrier_in_r²SCAN_eV": 1.21, "formation_energy_eV": {"r²SCAN": 3.54, "HSE06": 3.38, "DD-PBE0": 3.44, "HISS": 3.84, "HSE06, relaxed": 3.36}}}], "level_(+2/0)_from_the_conduction_edge_eV": {"r²SCAN": 0.62, "HSE06": 0.47, "DD-PBE0": 0.1, "HISS": 0.21, "HSE06, relaxed": 0.46}, "that_level_with_the_lower_forms_one_hop_away_eV": {"r²SCAN": 0.25, "HSE06": 0.08, "DD-PBE0": -0.31, "HISS": -0.21}, "stable_charge_at_the_conduction_edge,_before_any_hop": {"r²SCAN": "+2", "HSE06": "+2", "DD-PBE0": "+2", "HISS": "+2", "HSE06, relaxed": "+2"}, "those_methods_agree_on_it": true, "levels_with_every_charge_at_the_chosen_site_eV": {"(+2/0)": {"r²SCAN": 0.44, "HSE06": 0.28, "DD-PBE0": -0.07, "HISS": 0.14, "HSE06, relaxed": 0.26}, "(+2/+1)": {"r²SCAN": 0.67, "HSE06": 0.53, "DD-PBE0": 0.18, "HISS": 0.4, "HSE06, relaxed": 0.52}, "(+1/0)": {"r²SCAN": 0.21, "HSE06": 0.03, "DD-PBE0": -0.32, "HISS": -0.12, "HSE06, relaxed": 0.0}}, "correlation_energy_U_there,_the_second_electron's_level_less_the_first's_eV": {"r²SCAN": -0.46, "HSE06": -0.5, "DD-PBE0": -0.5, "HISS": -0.52, "HSE06, relaxed": -0.52}, "notes": ["At charge +1, in r²SCAN, the highest filled level lies over the conduction edge or within 0.6 eV of it, so in a larger cell the band may take its electrons.", "At charge 0, in r²SCAN, the highest filled level lies over the conduction edge or within 0.3 eV of it, so in a larger cell the band may take its electrons.", "In DD-PBE0 and HISS, the other charge is the stable one after that hop."], "note_on_the_runs": "A run of rough relaxations has up to four, with the time of all and the steps of the longest.", "run_times": ["rough r²SCAN relaxations of a search, in our DFT code, 8 runs (167 to 168 atoms): 53 to 469 s each on 4 vCPUs (AMD EPYC).", "relaxations with a learned potential, and not DFT, 2 runs (167 atoms): 4 to 6 s each on one shared H100.", "rough r²SCAN relaxations of a search, in our DFT code, 28 runs (167 to 168 atoms): 60 to 525 s each on 8 vCPUs (AMD EPYC, Intel Xeon).", "r²SCAN relaxation and single point, in our DFT code, 4 runs (167 atoms): 216 to 283 s each on 8 vCPUs (AMD EPYC).", "single points in HSE06, DD-PBE0, HISS, with the search for lower states, in our DFT code, 5 runs (167 to 168 atoms): 38 to 84 s each on one H200.", "HSE06 relaxation and single point, in our DFT code, 5 runs (167 to 168 atoms): 20 to 40 s each on one H200.", "the molecule O₂ in each method, in our DFT code (2 atoms): 231 s on 8 vCPUs (AMD EPYC).", "r²SCAN force constants by finite differences, in our DFT code (168 atoms): 206 s on 8 vCPUs (AMD EPYC).", "r²SCAN relaxation and single point, in our DFT code (168 atoms): 17 s on one H100.", "single points in r²SCAN, HSE06, DD-PBE0, HISS, with the search for lower states, in our DFT code (168 atoms): 146 s on one H100.", "single points in HSE06, with the search for lower states, in our DFT code (168 atoms): 40 s on one H100."]}